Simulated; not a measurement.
{"molecule": "WCl5(NMe3)", "what": "How pentachloro(trimethylamine)tungsten ionises, takes up an electron and breaks into ions, in the gas", "formula": "C3H9Cl5NW", "ligands": {"NMe3": "trimethylamine"}, "about": "Each species is calculated as one molecule in vacuum, in its lowest form found. Molecules are chosen to fill series, and some have never been made.", "series": ["The ions of MCl5(NMe3), in the gas", "The ions of WCl5L (L neutral), in the gas", "Ions by the loss of Cl from MCl5(NMe3), in the gas", "Ions by the loss of Cl from WCl5L (L neutral), in the gas", "Ions by the loss of NMe3 from MCl5(NMe3), in the gas", "Ions by the loss of L from WCl5L (L neutral), in the gas"], "method": {"program": "PySCF 2.15.1, with density fitting. Our own code converges most of its orbitals, by direct minimisation, moves the atoms, and does some of its sums in a faster order.", "structures": "Relaxed in ωB97X-D3(BJ) and def2-TZVP (def2-SVP on C and H past 12 atoms), with core potentials beyond Kr, and with diffuse s and p functions for an anion. Differences of its forces gave the harmonic vibrations. Hirshfeld's charges and spins rest on spherical, spin-restricted Hartree–Fock atoms in their ground configurations, with fractional fillings.", "search": "A neutral's shapes, conformers and spins were searched with the learned potential OrbMol-v2, and then with DFT. Each ion was relaxed in its likely spins, first in def2-SVP, from the neutral's structure, from forms that the potential proposed and, with up to 8 atoms, from stretched and bent ones. It's the lowest form that any start reached, even if its bonds changed. Other isomers weren't searched for, and may lie lower.", "energies": "Differences of single points on those structures, with all electrons and scalar relativity (X2C), in x2c-TZVPPall with diffuse s, p and d functions (on H, x2c-TZVPall with a diffuse s). Each electronic state is the lowest found in ωB97X-D3(BJ), and the other methods start from it. Open shells are unrestricted, and so is a singlet where that was found to lower it. The main method is ωB97M-V, whose VV10 term is added after convergence, and B2GP-PLYP is a double hybrid. Each species has the spin that is lowest in ωB97M-V, unless all three other functionals put another lower. PBE0, and r²SCAN more so, tend to spread a hole or an extra electron too widely, which makes such ions too stable. An anion counts only if it holds its electron, in ωB97M-V and at its own structure, since the energy of one that doesn't depends on the basis.", "shared_terms": "Every method's value includes the same spin–orbit shift, from two-component X2C with Boettger's screening, in a split-valence basis, with 30% exact and 70% non-collinear Slater exchange, whose spin part is scaled where a transition metal's spin would otherwise change. In tests that scaling itself lowered a state by up to 0.14 eV (2% of an ionisation energy), and which states had it isn't recorded. The shift can also miss much of a degenerate level's lowering, which matters most in small radicals of heavy metals. Adiabatic values and thresholds are for 0 K, with the same unscaled zero-point energies. Vertical ones have none. An affinity is positive where the anion lies below the neutral.", "neutrals_whose_search_was_refined_in_PBE0-D3(BJ)_in_dft": ["WCl5(NMe3)", "WCl5", "NMe3"]}, "checks_against_measurements": ["On 24 measured vertical ionisation energies of transition metals' compounds (d⁰ and d¹⁰ halides and oxides, metallocenes and two carbonyls), ωB97M-V is off by a mean of 0.22 eV (2.3%), which passes the limit of 5% that was set beforehand, as do its trends. It had no case like this one, so this counts as unchecked.", "On 23 measured adiabatic ionisation energies of transition metals' compounds (small oxides, carbonyls, Cp compounds and three monofluorides), ωB97M-V is off by a mean of 0.22 eV (2.9%), which passes the limit of 5% that was set beforehand, as do its trends. It had no case like this one, so this counts as unchecked.", "On 36 measured adiabatic electron affinities of transition metals' compounds (mostly oxides and carbonyls, with only two halides), ωB97M-V is off by a mean of 0.20 eV (9.8%), which passes the limit of 12% that was set beforehand, as do its trends. It had no case like this one, so this counts as unchecked.", "On 14 measured vertical detachment energies (two thirds of them of metal halides' closed-shell anions), ωB97M-V is off by a mean of 0.13 eV (2.7%), but that is too few to judge. It gave no value for 1 more. Its mean signed error is -2.0%, and its largest is 0.22 eV. Its differences between related molecules are 17% off, and 5 of the 5 that are clearly not zero have the right sign. The other methods' mean errors are PBE0-D3(BJ) 11.1% on 14, r²SCAN-D4 15.0% on 14, B2GP-PLYP-D3(BJ) 5.4% on 14, CCSD(T) 1.2% on 14.", "On 16 measured thresholds of dissociative ionisation (of halomethanes, three hydrides and three carbonyls), ωB97M-V is off by a mean of 0.25 eV (2.1%), which passes the limit of 3% that was set beforehand, as do its trends. It had no case like this one, so this counts as unchecked.", "Vertical affinities and the other thresholds have no check of their own."], "check_of_the_search": "120 of these molecules, of up to 25 atoms, were drawn at random and calculated again from other starts, with twice the search. Of 63 main-group ones, 59 kept their ionisation energies and adiabatic affinity within 0.05 eV (about 0.5% of an ionisation energy), and in 1 a value changed by over 0.2 eV or only one search found the ion. Of 57 with a transition metal, 54 kept their ionisation energies and adiabatic affinity within 0.05 eV (about 0.5% of an ionisation energy), and in none a value changed by over 0.2 eV or only one search found the ion.", "check_in_a_second_code": "Psi4 1.11 repeated ωB97M-V's single points for 56 small molecules drawn at random, from its own first guess and with no search for the electronic state. Of 99 adiabatic ionisation energies and affinities, 88 agree within 0.02 eV (about 0.2% of an ionisation energy, or 1% of an affinity), and 9 differ by over 0.1 eV. In 8 of those Psi4's total energies are the higher, as they would be if it stopped in a higher state. The median difference is 0.3 meV. ", "doubts": ["Some of these results are doubtful; see the notes after them."], "ionisation": {"vertical_ionisation_energy": {"eV": {"ωB97M-V": 8.37, "PBE0-D3(BJ)": 8.01, "r²SCAN-D4": 7.72, "B2GP-PLYP-D3(BJ)": 7.78}, "agreement": "They agree on its sign, and span 0.65 eV (8% of ωB97M-V's).", "of_which_eV": {"spin–orbit": 0.11}}, "adiabatic_ionisation_energy": {"eV": {"ωB97M-V": 8.19, "PBE0-D3(BJ)": 7.86, "r²SCAN-D4": 7.64, "B2GP-PLYP-D3(BJ)": 7.69}, "agreement": "They agree on its sign, and span 0.55 eV (7% of ωB97M-V's).", "of_which_eV": {"zero-point": 0.03, "spin–orbit": 0.11}}, "the_ion's_relaxation_from_the_neutral's_structure_in_ωB97M-V_eV": -0.2, "the_orbital_that_is_emptied_in_ωB97M-V": {"percent_on": {"W 5d": 64, "Cl 3p": 33}, "rms_radius_Å": 1.7, "without_that_electron_it_is_a": "singlet"}}, "attachment": {"vertical_electron_affinity": {"eV": {"ωB97M-V": 3.08, "PBE0-D3(BJ)": 2.84, "r²SCAN-D4": 2.65, "B2GP-PLYP-D3(BJ)": 2.76}, "agreement": "They agree on its sign, and span 0.43 eV (14% of ωB97M-V's).", "of_which_eV": {"spin–orbit": 0.06}}, "adiabatic_electron_affinity": {"eV": {"ωB97M-V": 3.42, "PBE0-D3(BJ)": 3.12, "r²SCAN-D4": 2.95, "B2GP-PLYP-D3(BJ)": 3.06}, "agreement": "They agree on its sign, and span 0.47 eV (14% of ωB97M-V's).", "of_which_eV": {"zero-point": 0.04, "spin–orbit": 0.03}}, "anion's_vertical_detachment_energy": {"eV": {"ωB97M-V": 3.62, "PBE0-D3(BJ)": 3.31, "r²SCAN-D4": 3.07, "B2GP-PLYP-D3(BJ)": 3.23}, "agreement": "They agree on its sign, and span 0.55 eV (15% of ωB97M-V's).", "of_which_eV": {"spin–orbit": 0.01}}, "the_ion's_relaxation_from_the_neutral's_structure_in_ωB97M-V_eV": -0.32, "the_extra_electron's_orbital_in_the_relaxed_anion_in_ωB97M-V": {"percent_on": {"W 5d": 69, "Cl 3p": 27}, "rms_radius_Å": 1.7, "without_that_electron_it_is_a": "doublet"}}, "breaking": {"a_threshold_is": "The least energy that an electron has to bring, for two parts at rest in their lowest forms. An ion can appear later than that, since no barrier or rate of breaking is calculated, and attachment happens only at the molecule's resonances, which aren't calculated either. A negative threshold means that the step gives out energy. To break a bond into neutrals or an ion pair, an electron usually has to excite the molecule first, which can take several eV more than the energy given. Only the breaks that are listed were calculated, and another, such as one within a ligand or the loss of H2 or HX, may need less.", "breaks": [{"parts": [{"species": "WCl4(NMe3)", "name": "tetrachloro(trimethylamine)tungsten", "spins": {"WCl4(NMe3)": "triplet", "WCl4(NMe3)⁺": "doublet", "WCl4(NMe3)⁻": "quartet"}, "in_ωB97M-V_eV": {"adiabatic ionisation energy": 7.57, "adiabatic electron affinity": 2.02}}, {"species": "Cl", "name": "chlorine atom", "spins": {"Cl": "doublet", "Cl⁺": "triplet", "Cl⁻": "singlet"}, "in_ωB97M-V_eV": {"adiabatic ionisation energy": 12.99, "adiabatic electron affinity": 3.59}}], "thresholds": [{"bond dissociation energy at 0 K": "WCl5(NMe3) → WCl4(NMe3) + Cl", "eV": {"ωB97M-V": 2.37, "PBE0-D3(BJ)": 2.53, "r²SCAN-D4": 2.73, "B2GP-PLYP-D3(BJ)": 2.63}, "agreement": "They agree on its sign, and span 0.36 eV (15% of ωB97M-V's).", "of_which_eV": {"zero-point": -0.06, "spin–orbit": 0.01}}, {"dissociative ionisation": "e⁻ + WCl5(NMe3) → WCl4(NMe3)⁺ + Cl + 2 e⁻", "eV": {"ωB97M-V": 9.94, "PBE0-D3(BJ)": 9.88, "r²SCAN-D4": 9.93, "B2GP-PLYP-D3(BJ)": 9.89}, "agreement": "They agree on its sign, and span 0.06 eV (1% of ωB97M-V's).", "of_which_eV": {"zero-point": -0.05, "spin–orbit": -0.04}, "dissociation_energy_of_WCl5(NMe3)⁺_into_these_in_ωB97M-V_eV": 1.74}, {"dissociative ionisation": "e⁻ + WCl5(NMe3) → WCl4(NMe3) + Cl⁺ + 2 e⁻", "eV": {"ωB97M-V": 15.35, "PBE0-D3(BJ)": 15.5, "r²SCAN-D4": 15.76, "B2GP-PLYP-D3(BJ)": 15.52}, "agreement": "They agree on its sign, and span 0.41 eV (3% of ωB97M-V's).", "of_which_eV": {"zero-point": -0.06, "spin–orbit": 0.04}, "dissociation_energy_of_WCl5(NMe3)⁺_into_these_in_ωB97M-V_eV": 7.16}, {"dissociative attachment": "e⁻ + WCl5(NMe3) → WCl4(NMe3)⁻ + Cl", "eV": {"ωB97M-V": 0.35, "PBE0-D3(BJ)": 0.69, "r²SCAN-D4": 0.99, "B2GP-PLYP-D3(BJ)": 0.84}, "agreement": "They agree on its sign, and span 0.64 eV (183% of ωB97M-V's).", "of_which_eV": {"zero-point": -0.1, "spin–orbit": 0.02}, "dissociation_energy_of_WCl5(NMe3)⁻_into_these_in_ωB97M-V_eV": 3.77}, {"dissociative attachment": "e⁻ + WCl5(NMe3) → WCl4(NMe3) + Cl⁻", "eV": {"ωB97M-V": -1.22, "PBE0-D3(BJ)": -0.99, "r²SCAN-D4": -0.84, "B2GP-PLYP-D3(BJ)": -0.87}, "agreement": "They agree on its sign, and span 0.38 eV (31% of ωB97M-V's).", "of_which_eV": {"zero-point": -0.06, "spin–orbit": 0.05}, "dissociation_energy_of_WCl5(NMe3)⁻_into_these_in_ωB97M-V_eV": 2.2}, {"ion pair": "e⁻ + WCl5(NMe3) → WCl4(NMe3)⁺ + Cl⁻ + e⁻", "eV": {"ωB97M-V": 6.35, "PBE0-D3(BJ)": 6.36, "r²SCAN-D4": 6.36, "B2GP-PLYP-D3(BJ)": 6.38}, "agreement": "They agree on its sign, and span 0.03 eV (0% of ωB97M-V's).", "of_which_eV": {"zero-point": -0.05, "spin–orbit": 0.0}}]}, {"parts": [{"species": "WCl5", "name": "tungsten pentachloride", "spins": {"WCl5": "doublet", "WCl5⁺": "singlet", "WCl5⁻": "triplet"}, "in_ωB97M-V_eV": {"adiabatic ionisation energy": 8.82, "adiabatic electron affinity": 3.58}}, {"species": "NMe3", "name": "trimethylamine", "spins": {"NMe3": "singlet", "NMe3⁺": "doublet"}, "in_ωB97M-V_eV": {"adiabatic ionisation energy": 7.72}, "notes": ["No form of NMe3⁻ was found that holds its electron and lies less than 1 eV above NMe3, in ωB97X-D3(BJ) and without zero-point energy."]}], "thresholds": [{"bond dissociation energy at 0 K": "WCl5(NMe3) → WCl5 + NMe3", "eV": {"ωB97M-V": 1.11, "PBE0-D3(BJ)": 1.04, "r²SCAN-D4": 1.0, "B2GP-PLYP-D3(BJ)": 1.22}, "agreement": "They agree on its sign, and span 0.22 eV (20% of ωB97M-V's).", "of_which_eV": {"zero-point": -0.13, "spin–orbit": 0.01}}, {"dissociative ionisation": "e⁻ + WCl5(NMe3) → WCl5⁺ + NMe3 + 2 e⁻", "eV": {"ωB97M-V": 9.93, "PBE0-D3(BJ)": 9.58, "r²SCAN-D4": 9.33, "B2GP-PLYP-D3(BJ)": 9.63}, "agreement": "They agree on its sign, and span 0.60 eV (6% of ωB97M-V's).", "of_which_eV": {"zero-point": -0.11, "spin–orbit": 0.12}, "dissociation_energy_of_WCl5(NMe3)⁺_into_these_in_ωB97M-V_eV": 1.73}, {"dissociative ionisation": "e⁻ + WCl5(NMe3) → WCl5 + NMe3⁺ + 2 e⁻", "eV": {"ωB97M-V": 8.83, "PBE0-D3(BJ)": 8.6, "r²SCAN-D4": 8.46, "B2GP-PLYP-D3(BJ)": 8.93}, "agreement": "They agree on its sign, and span 0.47 eV (5% of ωB97M-V's).", "of_which_eV": {"zero-point": -0.18, "spin–orbit": 0.01}, "dissociation_energy_of_WCl5(NMe3)⁺_into_these_in_ωB97M-V_eV": 0.64}, {"dissociative attachment": "e⁻ + WCl5(NMe3) → WCl5⁻ + NMe3", "eV": {"ωB97M-V": -2.47, "PBE0-D3(BJ)": -2.26, "r²SCAN-D4": -2.13, "B2GP-PLYP-D3(BJ)": -2.05}, "agreement": "They agree on its sign, and span 0.42 eV (17% of ωB97M-V's).", "of_which_eV": {"zero-point": -0.15, "spin–orbit": 0.07}, "dissociation_energy_of_WCl5(NMe3)⁻_into_these_in_ωB97M-V_eV": 0.95}, {"ion pair": "e⁻ + WCl5(NMe3) → WCl5⁻ + NMe3⁺ + e⁻", "eV": {"ωB97M-V": 5.25, "PBE0-D3(BJ)": 5.3, "r²SCAN-D4": 5.34, "B2GP-PLYP-D3(BJ)": 5.66}, "agreement": "They agree on its sign, and span 0.41 eV (8% of ωB97M-V's).", "of_which_eV": {"zero-point": -0.2, "spin–orbit": 0.07}}]}], "notes": ["In ωB97M-V the lowest dissociative ionisation here is e⁻ + WCl5(NMe3) → WCl5 + NMe3⁺ + 2 e⁻, at 8.83 eV. It's the lowest in the other methods too.", "In ωB97M-V the lowest dissociative attachment here is e⁻ + WCl5(NMe3) → WCl5⁻ + NMe3, at -2.47 eV. It's the lowest in the other methods too."]}, "structures": [{"species": "WCl5(NMe3)", "spin": "doublet", "⟨S²⟩_in_ωB97M-V": 0.75, "in_ωB97X-D3(BJ)": {"parts": [{"part": "W", "count": 1, "Hirshfeld_charge_e": 0.49, "Hirshfeld_spin": 0.76}, {"part": "Cl", "count": 1, "distances_Å": {"W–Cl": 2.26}, "Hirshfeld_charge_e": -0.13, "Hirshfeld_spin": 0.08}, {"part": "Cl", "count": 2, "distances_Å": {"W–Cl": 2.32}, "Hirshfeld_charge_e": -0.18, "Hirshfeld_spin": 0.07}, {"part": "Cl", "count": 2, "distances_Å": {"W–Cl": 2.276}, "Hirshfeld_charge_e": -0.1, "Hirshfeld_spin": -0.01}, {"part": "NMe3", "count": 1, "distances_Å": {"W–N": 2.39}, "Hirshfeld_charge_e": 0.21, "Hirshfeld_spin": 0.01}], "angles_degrees": {"Cl–W–Cl": [88, 91, 92, 95, 96, 169, 178], "Cl–W–N": [84, 85, 93, 176]}, "zero_point_energy_eV": 3.611, "atoms_Å": "W 0.000 0.000 0.000; Cl 2.000 1.051 -0.009; Cl -0.694 1.222 -1.845; Cl 0.648 -1.273 1.836; Cl -0.991 1.457 1.441; Cl 0.655 -1.730 -1.326; C -2.336 -1.977 1.004; N -2.165 -1.008 -0.105; C -2.386 -1.734 -1.385; C -3.261 -0.007 -0.009; H -3.342 -2.427 0.950; H -2.213 -1.462 1.964; H -1.576 -2.763 0.928; H -3.432 -2.077 -1.428; H -2.184 -1.062 -2.228; H -1.723 -2.601 -1.444; H -3.267 0.449 0.985; H -4.225 -0.512 -0.178; H -3.115 0.773 -0.766"}}, {"species": "WCl5(NMe3)⁺", "spin": "singlet", "spins_relaxed": ["singlet", "triplet"], "starts_relaxed": {"by the learned potential": 23, "by DFT": 3}, "in_ωB97X-D3(BJ)": {"parts": [{"part": "W", "count": 1, "Hirshfeld_charge_e": 0.62}, {"part": "Cl", "count": 1, "distances_Å": {"W–Cl": 2.202}, "Hirshfeld_charge_e": 0.06}, {"part": "Cl", "count": 4, "distances_Å": {"W–Cl": 2.249}, "Hirshfeld_charge_e": 0.0}, {"part": "NMe3", "count": 1, "distances_Å": {"W–N": 2.396}, "Hirshfeld_charge_e": 0.33}], "angles_degrees": {"Cl–W–Cl": [88, 91, 92, 93, 95, 96, 169, 171], "Cl–W–N": [82, 84, 85, 89, 175]}, "zero_point_energy_eV": 3.638, "atoms_Å": "W 0.000 0.000 0.000; Cl 1.933 0.967 0.425; Cl -0.859 0.540 2.007; Cl 0.531 -0.678 -2.078; Cl 0.617 -2.028 0.736; Cl -0.947 1.809 -0.932; C -2.442 -2.036 0.797; N -2.155 -1.016 -0.259; C -2.287 -1.715 -1.572; C -3.268 -0.019 -0.187; H -3.478 -2.383 0.678; H -2.325 -1.597 1.794; H -1.770 -2.892 0.687; H -3.285 -2.173 -1.635; H -2.170 -0.996 -2.391; H -1.525 -2.499 -1.654; H -3.198 0.562 0.739; H -4.227 -0.557 -0.202; H -3.228 0.652 -1.050"}}, {"species": "WCl5(NMe3)⁻", "spin": "triplet", "⟨S²⟩_in_ωB97M-V": 2.01, "spins_relaxed": ["singlet", "triplet"], "electronic_energies_of_other_low_spins_over_this_one_eV": {"singlet": {"ωB97M-V": 0.34, "PBE0-D3(BJ)": 0.35, "r²SCAN-D4": 0.34, "B2GP-PLYP-D3(BJ)": 0.34, "note": "This is a mixture of spins (⟨S²⟩ is 1.00 in ωB97M-V), so the pure singlet's gap may differ much. It's probably about twice as large."}}, "starts_relaxed": {"by the learned potential": 38, "by DFT": 4}, "in_ωB97X-D3(BJ)": {"parts": [{"part": "W", "count": 1, "Hirshfeld_charge_e": 0.36, "Hirshfeld_spin": 1.57}, {"part": "Cl", "count": 1, "distances_Å": {"W–Cl": 2.354}, "Hirshfeld_charge_e": -0.32, "Hirshfeld_spin": 0.13}, {"part": "Cl", "count": 4, "distances_Å": {"W–Cl": 2.366}, "Hirshfeld_charge_e": -0.26, "Hirshfeld_spin": 0.06}, {"part": "NMe3", "count": 1, "distances_Å": {"W–N": 2.379}, "Hirshfeld_charge_e": 0.02, "Hirshfeld_spin": 0.05}], "angles_degrees": {"Cl–W–Cl": [88, 89, 91, 93, 176, 177], "Cl–W–N": [85, 87, 90, 92, 176]}, "zero_point_energy_eV": 3.571, "atoms_Å": "W 0.000 0.000 0.000; Cl 2.114 1.029 0.121; Cl -0.505 1.145 -2.008; Cl 0.388 -1.146 2.038; Cl -0.980 1.742 1.268; Cl 0.908 -1.853 -1.154; C -2.345 -2.064 0.739; N -2.134 -1.015 -0.276; C -2.264 -1.640 -1.611; C -3.212 -0.012 -0.149; H -3.328 -2.547 0.582; H -2.302 -1.621 1.741; H -1.545 -2.811 0.661; H -3.280 -2.063 -1.721; H -2.088 -0.884 -2.385; H -1.515 -2.431 -1.719; H -3.202 0.415 0.859; H -4.189 -0.491 -0.346; H -3.040 0.797 -0.869"}}], "notes_on_the_results": {"doubts": ["ωB97M-V lies 0.36 eV outside the other functionals' range for the vertical ionisation energy (and over 0.3 eV for the anion's vertical detachment energy, the adiabatic ionisation energy and 1 threshold), so the main value is unsure. In smaller compounds of transition metals where it did so, CCSD(T) usually lay towards the others."]}, "run_times": ["ωB97X-D3(BJ) relaxations of a neutral species, with its vibrations, and its single points in four functionals and with spin–orbit coupling, and its ions at that structure, its Hartree–Fock orbitals and its dipole in small fields, in PySCF, 2 runs (18 to 19 atoms): 3,101 to 3,292 s each on 16 vCPUs (AMD EPYC).", "search over the ions' shapes, conformers and spins, with the learned potential OrbMol-v2, 4 runs (6 to 19 atoms): 30 to 136 s each on 4 vCPUs (AMD EPYC).", "ωB97X-D3(BJ) relaxations of a cation, with its vibrations, and its single points in four functionals and with spin–orbit coupling, in PySCF, 2 runs (18 to 19 atoms): 1,797 to 1,856 s each on 16 vCPUs (AMD EPYC).", "ωB97X-D3(BJ) relaxations of an anion, with its vibrations, and its single points in four functionals and with spin–orbit coupling, in PySCF, 2 runs (18 to 19 atoms): 4,155 to 5,625 s each on 16 vCPUs (AMD EPYC).", "search over shapes, conformers and spins, with the learned potential OrbMol-v2 (18 atoms): 137 s on 4 vCPUs (AMD EPYC).", "ωB97X-D3(BJ) relaxations of a neutral species, with its vibrations, and its single points in four functionals and with spin–orbit coupling, and its ions at that structure, its Hartree–Fock orbitals and its dipole in small fields, in PySCF, 2 runs (1 to 13 atoms): 20 to 304 s each on 4 vCPUs (AMD EPYC).", "ωB97X-D3(BJ) relaxations of a cation, with its vibrations, and its single points in four functionals and with spin–orbit coupling, in PySCF, 2 runs (1 to 13 atoms): 14 to 242 s each on 4 vCPUs (AMD EPYC).", "ωB97X-D3(BJ) relaxations of an anion, with its vibrations, and its single points in four functionals and with spin–orbit coupling, in PySCF (1 atoms): 13 s on 4 vCPUs (AMD EPYC).", "ωB97X-D3(BJ) relaxations of a neutral species, with its vibrations, and its single points in four functionals and with spin–orbit coupling, and its ions at that structure, its Hartree–Fock orbitals and its dipole in small fields, in PySCF (6 atoms): 1,777 s on 8 vCPUs (AMD EPYC).", "ωB97X-D3(BJ) relaxations of a cation, with its vibrations, and its single points in four functionals and with spin–orbit coupling, in PySCF (6 atoms): 1,019 s on 8 vCPUs (AMD EPYC).", "ωB97X-D3(BJ) relaxations of an anion, with its vibrations, and its single points in four functionals and with spin–orbit coupling, in PySCF (6 atoms): 2,728 s on 8 vCPUs (AMD EPYC).", "ωB97X-D3(BJ) relaxations of an anion, in PySCF (13 atoms): 129 s on 4 vCPUs (AMD EPYC)."]}